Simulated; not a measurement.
{"formula": "Mg2VN3", "space_group": "Cmc2_1", "property": "point defect", "of": {"defect": "interstitial N"}, "method": {"name": "HSE06 supercell at one k-point, with the atoms held where r²SCAN left them after a search in PBEsol, and corrected for its size", "program": "VASP 6.6.1, with our DFT code for the band gap and the permittivities, and pydefect 0.10.1 for the correction"}, "notes": ["Charges from +1 to −3 were calculated, in a supercell of 72 atoms whose images lie 9.8 Å apart. There, at one mean-value k-point, away from Γ, VASP relaxed 16 defect structures with PBEsol, and then, with r²SCAN, the best at each charge that the defect held. A relaxation stops, often at its first step in the second functional, once it is predicted to gain under 4 meV more in the first or 8 meV in the second, and that gain is counted. One that runs out of steps may have up to 50 meV left. The size correction (after Kumagai and Oba) uses a static permittivity of 10.4 to 14.4 by axis.", "Each charge's spin was chosen at a k-point that splits degenerate levels, and in PBEsol unless another came close there, so a higher one may be the true one. Only its likeliest places were calculated, so a lower one may have been missed. Only the nearest neighbours are listed, so longer bonds may be left out.", "The remaining notes are on the crystal's structure and ground state.", "The gap in r²SCAN is typically 20 to 30% too narrow, by our tests."], "caution": "Some of these results are doubtful; see the notes after them.", "structure": {"cell": {"a": 9.849, "b": 5.788, "c": 5.05}, "sites": [["Mg", "8b", 0.1648, 0.1661, 0], ["V", "4a", 0, 0.3361, 0.4943], ["N", "4a", 0, 0.3641, 0.1296], ["N", "8b", 0.1484, 0.1839, 0.5824]], "relaxed_in": "r²SCAN", "starting_structure": "a calculated one from the Materials Project"}, "values": {"host_band_gap_eV": 3.06, "stable_charges": null, "transition_levels": [{"charges": "+1/0", "above_valence_band_eV": 0.84, "below_conduction_band_eV": 2.21}, {"charges": "0/-1", "above_valence_band_eV": 2.54, "below_conduction_band_eV": 0.52}]}, "ground_state": {"method": "r²SCAN", "program": "our DFT code", "energy_above_hull_meV_per_atom": 0, "magnetic_order": "none"}, "notes_on_the_results": {"notes": ["VASP then ran HSE06 on four of the defect's structures and on the perfect cell, with the atoms held. Those are the states that were stable in r²SCAN or might become so, and the hybrid hasn't tested any other charge. The valence-band top is the perfect cell's highest level, moved by r²SCAN's step from its k-point to the true top, and the gap of 3.1 eV is HSE06's by our DFT code.", "The study in r²SCAN has these doubts. A separate search, for the crystal's doping limits, found this defect lower, with a formation energy at the valence-band top of 1.72 eV at a charge of +3 and 2.35 eV at +2. So which charges are stable isn't settled, nor is any level or energy that this undercuts. The hybrid ran only on its structures, so a level beside a charge of +3 and +2 isn't settled here either.", "As the Fermi level rises through the gap, the defect's charge seems to go from +1 to 0, then −1. (+1/0) lies 0.84 eV above the valence-band top and 2.21 eV below the conduction-band bottom. (0/−1) lies 2.54 eV above the valence-band top and 0.52 eV below the conduction-band bottom.", "Counting from the valence-band top, the study from r²SCAN's energies, in the same gap, has (+1/0) at 0.80 eV; (0/−1) at 2.43 eV.", "At a charge of −1, it has 1 N at 1.42 Å, and one N atom has moved 0.7 Å away from it. At a charge of 0, with one unpaired electron and 77% of the atoms' spin on two N, it has 1 N at 1.35 Å. At a charge of +1, it has 1 N at 1.23 Å, and one V atom has moved 0.7 Å away from it.", "At a charge of 0, HSE06 leaves a force of 1.5 eV/Å, net of any in the perfect cell, on an atom, so that state might gain up to some tenths of an eV by relaxing.", "HSE06 often makes so wide a gap too narrow, by a few tenths of an eV or, in the widest, by over 2 eV, so levels may lie further from one edge or both than is given, and one just inside the true gap may be missed."], "on_the_method": {"known_error": "This sort of defect wasn't checked systematically, but donors' levels deeper than 0.1 eV were 0.3 eV from measured ones on average, and anion vacancies' 0.5 eV."}}, "run_times": {"this_property": ["Our DFT code, r²SCAN single point (12 atoms, 72 k-points): 5 s on 4 vCPUs (Intel Xeon 6975P-C).", "Our DFT code, HSE06 single point with band energies (12 atoms, 64 k-points, bands at 4 k-points): 47 s on 16 vCPUs (Intel Xeon).", "Our DFT code, r²SCAN single point with band energies (12 atoms, 126 k-points, bands at 4 k-points): 15 s on 4 vCPUs (Intel Xeon).", "Our DFT code, r²SCAN DFPT Γ-point phonons, permittivity and Born charges with their ground state (12 atoms, 96 k-points, further k-points of its own for the field's response): 87 s on 4 vCPUs (Intel Xeon Platinum 8175M).", "pydefect, finite-size charge corrections, 25 runs: 2 to 3 s each on 4 vCPUs (AMD EPYC), summing to 55 s.", "Its runs, timed or not, include those on the perfect crystal, and the semilocal search for the defect's structures."]}}